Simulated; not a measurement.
{"formula": "CoInAs", "space_group": "Pmn2_1", "property": "Bader charges", "method": {"name": "r²SCAN, with Bader's analysis of the density", "program": "our DFT code", "known_error": "In our tests on over 100 crystals, our DFT code's and VASP's mean charges of an element differed by 0.01 e in the median, and by about 0.3 e at most, in perchlorates, where our DFT code's match a calculation with all the electrons."}, "notes": ["A Bader charge is not an oxidation state: in a salt it's usually smaller, and in an alloy it also counts how the atoms share the space.", "Our own script averages the atoms' charges, and gives any maximum of the density on a bond between two like atoms of a non-metal or metalloid to those atoms.", "Electrons between the atoms, as in an electride, count as an atom's unless the density has a maximum there.", "The remaining notes are on the crystal's structure and ground state.", "r²SCAN puts the magnetic metals Cr, Fe and Co too low in energy beside many of their compounds, so one that has been made can seem unstable, most of all where that element is among its competing phases."], "values": {"mean_charges_e": {"Co": -0.22, "In": 0.41, "As": -0.19}, "mean_basin_volumes_Å3": {"Co": 13.4, "In": 22.3, "As": 21.2}}, "structure": {"cell": {"a": 3.381, "b": 5.503, "c": 6.124}, "sites": [["Co", "2a", 0, 0.1878, 0], ["In", "2a", 0, 0.5357, 0.2812], ["As", "2a", 0, 0.9621, 0.6947]], "relaxed_in": "r²SCAN", "starting_structure": "a calculated one from the Alexandria database"}, "ground_state": {"method": "r²SCAN", "program": "our DFT code", "energy_above_hull_meV_per_atom": 206, "magnetic_order": "none"}, "run_times": {"this_property": ["Our DFT code, r²SCAN single point with Bader charges (6 atoms, 770 k-points): 81 s on 4 vCPUs (Intel Xeon)."]}}